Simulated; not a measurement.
{"formula": "Nb2Co2Pd", "space_group": "P4/mbm", "property": "electric field gradients and quadrupole couplings", "method": {"name": "r²SCAN", "program": "our DFT code", "known_error": "In our tests on 74 crystals, none a known magnet or with a U, 83 quadrupole couplings lay typically 10% from the measured ones, but small ones can be far off, and in four salts with nearly degenerate d orbitals Fe's Mössbauer splittings were mostly 1.6 to 3 times too large."}, "notes": ["The gradients are for atoms at rest. Vzz is the tensor's principal value of largest size. A coupling is the size of eQVzz/h, for the isotope's tabulated quadrupole moment Q (Stone, IAEA, INDC(NDS)-0833, 2021).", "The gradient at Pd is what is left of large parts that cancel. In our repeats of gradients over 0.3 × 10²¹ V/m² that passed our other checks, our DFT code's and VASP's sizes differed by over a quarter at 3 of 36 sites of Pd and 12 of 55 of Pt.", "The gradients are those of the magnetic state, whose order, uneven filling of the orbitals or slight distortion can give a site a gradient or an asymmetry that the structure's symmetry forbids. Where it makes a site's atoms differ, the largest is given. An NQR line leaves out the hyperfine field of that order, which would split it.", "The remaining notes are on the crystal's structure and ground state.", "r²SCAN puts the magnetic metals Cr, Fe and Co too low in energy beside many of their compounds, so one that has been made can seem unstable, most of all where that element is among its competing phases.", "r²SCAN can give a metal moments that are too large, or that the real one lacks, and can choose the wrong order."], "caution": "Some of these results are doubtful; see the notes after them.", "values": {"sites": {"Nb": {"Vzz_1e21_V_per_m2": -3.7, "asymmetry": 0.8, "Vzz_axis": "at right angles to c", "isotope": "93Nb", "quadrupole_coupling_size_MHz": 28.6, "highest_NQR_line_MHz": 4.52}, "Co": {"Vzz_1e21_V_per_m2": 6.86, "asymmetry": 0.17, "isotope": "59Co", "quadrupole_coupling_size_MHz": 69.7, "highest_NQR_line_MHz": 14.9}, "Pd": {"Vzz_1e21_V_per_m2": 4.4, "asymmetry": 0.0, "isotope": "105Pd", "quadrupole_coupling_size_MHz": 70.3, "highest_NQR_line_MHz": 21.1}}}, "structure": {"cell": {"a": 6.906, "c": 2.988}, "sites": [["Nb", "4g", 0.1704, 0.6704, 0], ["Co", "4h", 0.3696, 0.8696, 0.5], ["Pd", "2b", 0, 0, 0.5]], "relaxed_in": "r²SCAN", "starting_structure": "a calculated one from the Alexandria database"}, "ground_state": {"method": "r²SCAN", "program": "our DFT code", "energy_above_hull_meV_per_atom": 51, "magnetic_order": "antiferromagnetic"}, "notes_on_the_results": {"notes": ["By Löwdin's projections, Nb's d orbitals hold 4.38 electrons, and dxy + dx²−y² − (dxz + dyz)/2 − dz² is −0.11, with z along the axis of Vzz. These counts move charge from anions to cations, so they compare only between sites with like neighbours, and to about 0.03 electron. A positive imbalance makes Vzz more positive, but uneven p orbitals, which aren't counted, often outweigh it.", "At Co and Pd, a coarser mesh of k-points may change the gradient by up to a quarter, or by 0.04 × 10²¹ V/m² where it is small."]}, "run_times": {"this_property": ["Our DFT code, r²SCAN single point with electric field gradients, 2 runs (10 atoms, spin-polarised): 78 s (1,274 k-points) and 2.4 min (2,754 k-points) on 16 vCPUs (AMD EPYC).", "Our DFT code, r²SCAN single point (10 atoms, 600 k-points, spin-polarised): 47 s on 16 vCPUs (AMD EPYC).", "Together these used 72 vCPU-minutes."]}}